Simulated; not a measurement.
{"formula": "RhCu4Zn", "space_group": "C2/m", "property": "Bader charges", "method": {"name": "r²SCAN, with Bader's analysis of the density", "program": "our DFT code", "known_error": "In our tests on over 100 crystals, our DFT code's and VASP's mean charges of an element differed by 0.01 e in the median, and by about 0.3 e at most, in perchlorates, where our DFT code's match a calculation with all the electrons."}, "notes": ["A Bader charge is not an oxidation state: in a salt it's usually smaller, and in an alloy it also counts how the atoms share the space.", "Our own script averages the atoms' charges, and gives any maximum of the density on a bond between two like atoms of a non-metal or metalloid to those atoms.", "Electrons between the atoms, as in an electride, count as an atom's unless the density has a maximum there."], "structure": {"cell": {"a": 7.994, "b": 3.741, "c": 5.103, "beta": 106.67}, "sites": [["Rh", "2a", 0, 0, 0], ["Cu", "4i", 0.3295, 0, 0.666], ["Cu", "4i", 0.3333, 0, 0.1694], ["Zn", "2c", 0, 0, 0.5]], "relaxed_in": "r²SCAN", "starting_structure": "a calculated one from the Alexandria database"}, "values": {"mean_charges_e": {"Rh": -0.47, "Cu": 0.04, "Zn": 0.32}, "mean_basin_volumes_Å3": {"Rh": 15.8, "Cu": 11.5, "Zn": 11.3}}, "ground_state": {"method": "r²SCAN", "program": "our DFT code", "energy_above_hull_meV_per_atom": 55, "magnetic_order": "none"}, "run_times": {"this_property": ["Our DFT code, r²SCAN single point with Bader charges (6 atoms, 1,280 k-points): 42 s on 4 vCPUs (AMD EPYC)."]}}